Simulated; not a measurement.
{"formula": "Na2Pd6P", "space_group": "Fm-3m", "property": "electric field gradients and quadrupole couplings", "method": {"name": "r²SCAN", "program": "dft", "known_error": "In our tests on 74 crystals, 83 quadrupole couplings of various elements lay typically 10% from the measured ones, and within 25% four times in five, though small ones can be far off."}, "notes": ["The gradients are for atoms at rest. Vzz is the tensor's principal value of largest size."], "values": {"sites": {"Na": {"Vzz_1e21_V_per_m2": 0.0}, "Pd": {"Vzz_1e21_V_per_m2": null}, "P": {"Vzz_1e21_V_per_m2": 0.0}}}, "structure": {"cell": {"a": 8.387}, "sites": [["Na", "8c", 0.25, 0.25, 0.25], ["Pd", "24e", 0.2664, 0, 0], ["P", "4a", 0, 0, 0]], "relaxed_in": "r²SCAN", "starting_structure": "a calculated one from the Alexandria database"}, "ground_state": {"method": "r²SCAN", "program": "dft", "energy_above_hull_meV_per_atom": 0, "magnetic_order": "none"}, "notes_on_the_results": {"notes": ["In 10²¹ V/m², Vzz comes out as −0.58 (asymmetry 0.00) at Pd. That isn't given as a value, since it's what is left of large parts that cancel, on which our codes have disagreed."]}, "run_times": {"this_property": ["r²SCAN single point with electric field gradients, 2 runs (9 atoms): 20 s (14×14×14 k-mesh) and 21 s (11×11×11 k-mesh) on 4 vCPUs (Intel Xeon)."]}}